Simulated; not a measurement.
{"formula": "CuCo3(PO4)4", "space_group": "Pm", "property": "Bader charges", "method": {"name": "r²SCAN+U (U = 3 eV on Cu and 2.3 eV on Co), with Bader's analysis of the density", "program": "our DFT code", "known_error": "In our tests on over 100 crystals, our DFT code's and VASP's mean charges of an element differed by 0.01 e in the median, and by about 0.3 e at most, in perchlorates, where our DFT code's match a calculation with all the electrons."}, "notes": ["Sites are numbered by element in the order of the structure's list, and are given only where an element's atoms differ by 0.05 e or more.", "A Bader charge is not an oxidation state: in a salt it's usually smaller, and in an alloy it also counts how the atoms share the space.", "Our own script averages the atoms' charges, and gives any maximum of the density on a bond between two like atoms of a non-metal or metalloid to those atoms.", "The remaining notes are on the crystal's structure and ground state.", "In our tests on oxides, the gap in r²SCAN with a U missed measured ones by 0.5 eV on average, and was about as often too wide as too narrow.", "r²SCAN+U can choose the wrong magnetic order, or give one to a crystal that really has none."], "caution": "The crystal's structure or ground state is in some doubt; see the notes after the results.", "values": {"mean_charges_e": {"Cu": 1.4, "Co": 1.85, "P": 3.87, "O": -1.4}, "charges_of_unlike_sites_e": {"O1": -1.42, "O2": -1.28, "O3": -1.39, "O4": -1.34, "O5": -1.42, "O6": -1.45, "O7": -1.4, "O8": -1.46, "O9": -1.33, "O10": -1.45, "O11": -1.41, "O12": -1.44}, "mean_basin_volumes_Å3": {"Cu": 9.5, "Co": 8.0, "P": 2.8, "O": 14.3}}, "structure": {"cell": {"a": 4.823, "b": 5.852, "c": 9.723, "beta": 92.43}, "sites": [["Cu", "1a", 0.0799, 0, -0.0218], ["Co", "1a", 0.3995, 0, 0.5075], ["Co", "1b", 0.5094, 0.5, 0.0693], ["Co", "1b", 0.9004, 0.5, 0.5495], ["P", "1a", 0.5441, 0, 0.1834], ["P", "1a", 0.8569, 0, 0.6801], ["P", "1b", 0.0276, 0.5, 0.8771], ["P", "1b", 0.325, 0.5, 0.376], ["O", "1a", 0.167, 0, 0.6561], ["O", "1a", 0.2276, 0, 0.1518], ["O", "1a", 0.5789, 0, 0.3409], ["O", "1a", 0.8225, 0, 0.8364], ["O", "1b", 0.0865, 0.5, 0.7238], ["O", "1b", 0.2647, 0.5, 0.2223], ["O", "1b", 0.6405, 0.5, 0.4046], ["O", "1b", 0.7229, 0.5, 0.901], ["O", "2c", 0.1946, 0.3019, 0.9514], ["O", "2c", 0.1831, 0.2953, 0.448], ["O", "2c", 0.6772, 0.2129, 0.1207], ["O", "2c", 0.6977, 0.2039, 0.6123]], "relaxed_in": "r²SCAN+U (U = 3 eV on Cu and 2.3 eV on Co)", "starting_structure": "a calculated one from the Materials Project"}, "ground_state": {"method": "r²SCAN+U", "program": "our DFT code", "energy_above_hull_meV_per_atom": 84, "magnetic_order": "antiferromagnetic", "kind_of_order_is_decided_in_this_method": false}, "notes_on_the_results": {"notes": ["The remaining notes are on the crystal's structure and ground state.", "The crystal's relaxation moved far from the starting structure.", "In its magnetic order, a distortion shifts atoms by up to 0.01 Å, which is averaged out in the structure that is given."]}, "run_times": {"this_property": ["Our DFT code, r²SCAN+U single point with Bader charges (48 atoms, 96 k-points, spin-polarised): 4.6 min on 16 vCPUs (AMD EPYC)."]}}